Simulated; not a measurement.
{"formula": "Mg7In4Sn", "space_group": "P-3m1", "property": "orbital make-up of the electronic states", "method": {"name": "r²SCAN, with Löwdin's projections of the states", "program": "our DFT code", "known_error": "In our tests on 61 crystals, our DFT code and VASP agreed within 0.05 eV on a centre and 1 point on a share nine times in ten, but another choice of orbitals often changes a share by 10 to 60% of itself, and typically moves a centre by 0.1 eV, or by 0.3 for an early metal's d and 0.7 for a metal's p."}, "notes": ["Our DFT code projects the states on free atoms' orbitals, made orthogonal by Löwdin's method, and our own script averages over energy, so counts and shares are approximate.", "A shell's centre is the mean energy of the middle 80% of its filled states, over all its element's atoms, and its marks are the means around their 10% and 90% points. Its count includes its share of the bonds, so a formally empty shell has one too.", "Energies are from the Fermi level, and states are counted down to −17 eV. A shell may have gaps between its marks, so its centre is a mean and needn't be a level. Weight in a distant band can pull a mark far out, and the centre too.", "Densities of states are of both spins, and are converged to about 5%, except beside narrow peaks and in dips. Those at the Fermi level are averaged over about 0.1 eV, so beside a steep edge they take in its tail.", "The rest of the states lies in shells that aren't named, such as most elements' outer s, or in no orbital, as between the atoms. Most metals' empty p shells aren't projected on, so their neighbours' counts and shares take in part of that weight.", "These states are calculated without spin–orbit coupling, which would split In 5p and Sn 5p."], "values": {"filled_shells": {"In 5s": {"electrons_per_atom": 1.5, "centre_eV": -5.11, "lower_mark_eV": -8.4, "upper_mark_eV": -1.3}, "In 5p": {"electrons_per_atom": 2.7, "centre_eV": -2.91, "lower_mark_eV": -6.8, "upper_mark_eV": -0.5}, "Sn 5s": {"electrons_per_atom": 1.7, "centre_eV": -7.15, "lower_mark_eV": -10.2, "upper_mark_eV": -2.2}, "Sn 5p": {"electrons_per_atom": 3.3, "centre_eV": -3.13, "lower_mark_eV": -7.3, "upper_mark_eV": -0.7}}, "states_at_the_fermi_level_per_eV_per_atom": 0.39, "mean_states_per_eV_per_atom_in_ranges_from_the_fermi_level": {"−1.5 to 0 eV": 0.39, "−0.3 to 0 eV": 0.38, "0 to 0.3 eV": 0.36, "0 to 1.5 eV": 0.39}, "shares_at_the_fermi_level_percent": {"In 5p": 41, "Sn 5p": 11, "In 5s": 9, "Sn 5s": 2, "the rest": 38}, "states_at_the_fermi_level_per_eV_per_atom_of_its_element": {"In 5s": 0.1, "In 5p": 0.48, "Sn 5s": 0.083, "Sn 5p": 0.5}}, "structure": {"cell": {"a": 3.338, "c": 29.075}, "sites": [["Mg", "1a", 0, 0, 0], ["Mg", "2c", 0, 0, 0.2518], ["Mg", "2d", "1/3", "2/3", 0.1656], ["Mg", "2d", "1/3", "2/3", 0.4175], ["In", "2d", "1/3", "2/3", 0.6649], ["In", "2d", "1/3", "2/3", 0.9174], ["Sn", "1b", 0, 0, 0.5]], "relaxed_in": "r²SCAN", "starting_structure": "a calculated one from the Alexandria database"}, "ground_state": {"method": "r²SCAN", "program": "our DFT code", "energy_above_hull_meV_per_atom": 87, "magnetic_order": "none"}, "notes_on_the_results": {"notes": ["Within 1.5 eV of the Fermi level the density of states, per eV and atom and averaged over about 0.1 eV, is highest (0.47) at +1.45 eV. Within 1.5 eV of the Fermi level it is lowest (0.33) at +0.60 eV."]}, "run_times": {"this_property": ["Our DFT code, r²SCAN single point with density of states (12 atoms, 432 k-points, 1,587-point k-mesh for the density of states): 28 s on 16 vCPUs (AMD EPYC)."]}}